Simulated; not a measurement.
{"formula": "Na2UPuN4", "space_group": "P2/m", "property": "effective masses", "method": {"name": "r²SCAN without spin–orbit coupling or phonons, as the bare bands' conductivity masses, averaged over each edge's carriers at 300 K", "program": "The DFT code and BoltzTraP2 26.3.1"}, "notes": ["A carrier's mass is the harmonic mean over directions.", "The distance to the next band is the least at one k-point, among the states within 0.1 eV of the edge.", "A density-of-states mass is that of one band with both spins which would hold as many carriers.", "The moments are held in their order, which a real crystal may have lost at 300 K. Another order, even of nearly the same energy, can halve or double a heavy mass.", "In reality an actinide's 5f bands are much changed by spin–orbit coupling and by correlation, which are left out, so the figures for any edge that is made of them are only a rough guide.", "Coordinates of k are in the reciprocal axes of the conventional cell.", "The remaining notes are on the crystal's structure and ground state.", "A partly filled 5f shell has several states in r²SCAN, and a calculation can end in one that is up to 0.1 eV per atom above the lowest, with another gap and another ranking of the magnetic orders. In our tests against measurement, r²SCAN bound U₂N₃ too strongly, by 0.12 to 0.15 eV per atom, though it had UN's formation energy right.", "r²SCAN can choose the wrong magnetic order, or give one to a crystal that really has none."], "caution": "Some of these results are doubtful; see the notes after them.", "values": {"electron_mass_mₑ": 8.1, "electron_masses_by_direction_mₑ": {"at 3° from c": 5.2, "along b": 6.7, "at 3° from the normal to the bc plane": 42}, "electron_density_of_states_mass_mₑ": 12, "effective_density_of_conduction_states_at_300_K_per_cm3": 1.1e+21, "conduction_bottom_at": "near k = (0.5, 0.28, 0)", "distance_to_the_next_conduction_band_of_its_spin_eV": 0.01, "distance_to_the_conduction_bottom_of_the_other_spin_eV": 0.12, "hole_mass_mₑ": 3.6, "hole_masses_by_direction_mₑ": {"at 17° from c": 2.4, "along b": 3.6, "at 17° from the normal to the bc plane": 6.9}, "hole_density_of_states_mass_mₑ": 2.9, "effective_density_of_valence_states_at_300_K_per_cm3": 1.3e+20, "valence_top_at": "zone-boundary point k = (0.5, 0, 0)", "distance_to_the_next_valence_band_of_its_spin_eV": 0.0, "distance_to_the_valence_top_of_the_other_spin_eV": 0.71}, "structure": {"cell": {"a": 5.966, "b": 3.506, "c": 6.055, "beta": 110.09}, "sites": [["Na", "1a", 0, 0, 0], ["Na", "1f", 0, 0.5, 0.5], ["U", "1e", 0.5, 0.5, 0], ["Pu", "1g", 0.5, 0, 0.5], ["N", "2m", 0.3123, 0, 0.7882], ["N", "2n", 0.3185, 0.5, 0.2548]], "relaxed_in": "r²SCAN", "starting_structure": "a calculated one from the Alexandria database"}, "ground_state": {"method": "r²SCAN", "program": "dft", "energy_above_hull_meV_per_atom": 0, "magnetic_order": "ferromagnetic", "kind_of_order_is_decided_in_this_method": false}, "notes_on_the_results": {"notes": ["HSE06 puts the conduction bottom at zone-boundary point k = (0, 0.5, 0.5), so the electrons' masses may differ from these.", "HSE06 puts the valence top at zone-boundary point k = (0, 0.5, 0.5), so the holes' masses may differ from these.", "The gap of these bands, 0.81 eV, is well under HSE06's, 1.91, so their edges may be other states than the real ones, or have other shapes.", "The remaining notes are on the crystal's structure and ground state.", "The ground state's moments on plutonium are the spins alone, without the orbital moments that spin–orbit coupling brings. The real moments on plutonium, and their order, may be quite different, or they may vanish.", "The magnetic order is undecided, since the states that were compared may fill their orbitals differently.", "r²SCAN puts the filled 5f levels of plutonium too high and the empty ones too low, so the real gap may be much wider than r²SCAN's. Spin–orbit coupling, which is left out, splits the 5f bands of uranium and plutonium, and may change the band gap markedly.", "The electrons can settle in several states here, whose bands differ. The runs for r²SCAN's bands were checked against the state that gives the energy, by their energy and their gap on its k-mesh. None of the fresh runs for r²SCAN's bands found that state again. So the last ones each first repeated the run that gives the energy, in the DFT code, and began from its saved density, by checkpoint.read. Their times include that repeat, but their listed inputs have neither it nor that setting.", "Some of the listed runs for the masses ended in other states, and their levels weren't used. Other starts or solvers were tried until one matched the ground state.", "A further r²SCAN start on the same structure and k-points, with the DFT code's light search for a lower state, ended at the same energy. That search tries few states, and is no full test of this one's stability, so there may be a lower one, with other bands.", "The r²SCAN runs with spin–orbit coupling give no gap here, since they weren't set up from these bands."], "on_the_method": {"known_error": "We have no test on magnets or on bands as narrow as its electrons' and holes', whose masses depend strongly on the functional, and whose real carriers often hop as small polarons."}}, "run_times": {"this_property": ["r²SCAN single point with band energies, 11 runs (8 atoms, 336 k-points, spin-polarised): from 39 s (bands at 126 k-points) to 7.9 min (bands at 1 k-point) on 16 vCPUs (Intel Xeon), summing to 47 min.", "BoltzTraP2, band interpolation and Boltzmann transport (8 atoms, 10 bands, 645 irreducible k-points): 15 s on 16 vCPUs (AMD EPYC).", "Together these used 13 vCPU-hours."]}}